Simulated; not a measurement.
{"formula": "TiCoIrAl", "space_group": "F-43m", "property": "relaxed structure and formation energy", "method": {"name": "r²SCAN", "program": "dft", "known_error": "On magnetic metals in our tests, it missed measured formation enthalpies by 0.08 eV per atom and volumes by 2% on average. Its competing phases and elements may have used one too. Put on one zero, their energies agreed within 0.13 meV per atom in nine of ten, but about one magnetic run in fifty ended in another state."}, "notes": ["A learned potential took the relaxation's first steps, and DFT finished it. No distortion of lower symmetry was looked for, except any that an order of spins or orbitals brings, so the crystal may be unstable against one.", "The values with spin–orbit coupling rest on a further run, with no atom moved and the spins started along c. All the others leave it out.", "The hull is built from a list of measured and predicted phases of these elements, in the same method. Most of those were relaxed by a learned potential and then loosely by DFT, which in a few left the potential's cell as it was.", "In our tests the cohesive energies of 22 transition metals missed by 0.4 eV per atom on average, and a compound carries its elements' errors in proportion.", "The states at the Fermi level are averaged over about 0.1 eV.", "The formation energy is relative to ω-Ti (lower in r²SCAN than its usual form), ferromagnetic fcc Co (lower in r²SCAN than its usual form), fcc Ir and fcc Al.", "Our list of phases has no other structure of this formula, so none was compared.", "r²SCAN puts the magnetic metals Cr, Fe and Co too low in energy beside many of their compounds, so one that has been made can seem unstable, most of all where that element is among its competing phases. In our tests, the formation energies of CoSb, Co₂P, Zr₂Co, HfCo₂, FeGe, FeSi and Cr₃Si lay about 0.1 to 0.2 eV per atom above measured ones, but those of Pt's alloys with Cr or Fe (CrPt₃, FePt, FePt₃ and Fe₃Pt) lay about as far below.", "r²SCAN can give a metal moments that are too large, or that the real one lacks, and can choose the wrong order."], "values": {"formation_energy_eV_per_atom": -0.901, "energy_above_hull_meV_per_atom": 0, "cohesive_energy_eV_per_atom": 5.93, "band_gap_eV": 0.0, "states_at_fermi_level_per_eV_per_atom": 0.28, "unenhanced_sommerfeld_coefficient_mJ_per_K2_per_mol_of_atoms": 0.67, "density_g_per_cm3": 10.07, "volume_Å3_per_atom": 13.44, "magnetic_order": "antiferromagnetic", "kind_of_order_is_decided_in_this_method": true, "net_moment_μB_per_formula_unit": 0.0, "formation_energy_with_spin_orbit_eV_per_atom": -0.894, "band_gap_with_spin_orbit_eV": 0.0, "states_at_fermi_level_with_spin_orbit_per_eV_per_atom": 0.28, "dimensions_of_bonding": 3, "is_polar": false, "nearest_neighbours_Å": {"Co–Al": 2.59, "Ti–Co": 2.59, "Ti–Ir": 2.59}, "neighbours": {"Ti": "4 Co at 2.59 Å, 4 Ir at 2.59 Å and 6 Al at 3.00 Å", "Co": "4 Ti at 2.59 Å, 4 Al at 2.59 Å and 6 Ir at 3.00 Å", "Ir": "4 Ti at 2.59 Å, 4 Al at 2.59 Å and 6 Co at 3.00 Å", "Al": "4 Co at 2.59 Å, 4 Ir at 2.59 Å and 6 Ti at 3.00 Å"}, "lowest_mixture_of_other_formulas": [{"formula": "Co2TiAl", "space_group": "Fm-3m", "share_of_atoms": 0.5, "formation_energy_eV_per_atom": -0.604, "structure_is_from": "the Materials Project"}, {"formula": "Ir2TiAl", "space_group": "I4/mmm", "share_of_atoms": 0.5, "formation_energy_eV_per_atom": -1.078, "structure_is_from": "OQMD"}], "energy_above_that_mixture_meV_per_atom": -60}, "structure": {"cell": {"a": 5.992}, "sites": [["Ti", "4a", 0, 0, 0], ["Co", "4c", 0.25, 0.25, 0.25], ["Ir", "4d", 0.75, 0.75, 0.75], ["Al", "4b", 0.5, 0.5, 0.5]], "relaxed_in": "r²SCAN", "before_relaxation": {"source": "a calculated one from the Open Quantum Materials Database", "space_group": "F-43m", "cell": {"a": 6.004}, "sites": [["Ti", "4a", 0, 0, 0], ["Co", "4c", 0.25, 0.25, 0.25], ["Ir", "4d", 0.75, 0.75, 0.75], ["Al", "4b", 0.5, 0.5, 0.5]]}}, "notes_on_the_results": {"notes": ["The relaxed crystal is itself among the listed phases, one from Alexandria.", "Its electrons could fill whole bands, but these overlap the next by at least 1.51 eV."]}, "run_times": {"relaxation_and_ground_state": ["The learned potential PET-OMat, first guess at the structure, which DFT may not use (4 atoms): 7 s on 4 vCPUs (Intel Xeon).", "r²SCAN single point, 5 runs: from 6 s (4 atoms, 6×6×6 k-mesh, spin-polarised) to 20 s (8 atoms, 512 k-points, spin-polarised, light settings) on 4 vCPUs (AMD EPYC), summing to 47 s.", "r²SCAN single point, 2 runs (spin-polarised): 16 s (16 atoms, 256 k-points, light settings) and 19 s (8 atoms, 2,048 k-points) on 16 vCPUs (AMD EPYC).", "r²SCAN relaxation (4 atoms, 9×9×9 k-mesh, spin-polarised, 4 steps): 14 s on 4 vCPUs (AMD EPYC).", "r²SCAN relaxation (4 atoms, 16×16×16 k-mesh, spin-polarised, 3 steps): 12 s on 16 vCPUs (AMD EPYC).", "r²SCAN single point (8 atoms, 512 k-points, spin-polarised, light settings): 19 s on 4 vCPUs (AMD EPYC).", "r²SCAN single point with band energies (8 atoms, 2,048 k-points, bands at 207 k-points, spin-polarised): 31 s on 16 vCPUs (AMD EPYC).", "r²SCAN single point with density of states (8 atoms, 245 k-points, 1,960-point k-mesh for the density of states, spin-polarised): 11 s on 16 vCPUs (AMD EPYC).", "r²SCAN+SOC single point with density of states (8 atoms, 245 k-points, 1,960-point k-mesh for the density of states): 66 s on 16 vCPUs (AMD EPYC).", "Together these used 47 vCPU-minutes."]}}